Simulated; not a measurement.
{"film": "amorphous In–Zn oxide (In:Zn = 1:1)", "defect": "an oxygen vacancy", "method": "Plane-wave PAW DFT in VASP 6.6.1, with the potentials In_d, Ga_d_GW, Zn, O and H, at 450 eV, in a periodic amorphous cell of about 72 metal atoms, made self-consistent at the one k-point (¼, ¼, ¼). Each run begins with a rough one in PBEsol, which in a charged cell gives a BRMIX warning, as it starts from neutral atoms. Every run is a single point at a structure that r²SCAN relaxed in our DFT code, in a cell that a learned potential had quenched. A defect's structure is a minimum from a search about one site. It needn't be the lowest there, nor its charge the stable one. The cell has one defect for about 100 O, and a uniform background cancels any charge. Its O are matched to the perfect film's by the least movement, which also names any vacant site, and a distance from the defect is from the nearest of that site and its H. r²SCAN and LAK are meta-GGAs, and HSE06 is a screened hybrid. A shift is a core electron's binding energy, as XPS sees it, less its element's mean in the perfect cell. An initial-state shift has no hole, and is that of the depth of r²SCAN's 1s level, for the metals too. A shift with the hole comes from the cost in total energy of taking an electron from one atom's O 1s, In 3d, Ga 2p or Zn 2p shell and out of the cell, while the valence electrons relax, without spin, and the atoms and the other core electrons are held. That cost less the 1s level's depth is set against its mean over eight O, or two atoms of that metal, drawn at random from the perfect cell, and the difference is added to the initial-state shift. A defect's cell is aligned with the perfect one on the levels of the half of the atoms that lie furthest from the defect. The atoms described are any hydroxyl's O, the nearest metal to any H on metal and, where electrons are trapped, the nearby metal or pair of metals whose spheres gain most s electrons in r²SCAN. Beside an H, those must also match the metals that hold the electrons in our DFT code. If that leaves no O or no metal, the most changed one is added, which is that within 4 Å whose 1s level the defect moves most, up or down. In, Ga and Zn count as bonded to O within 2.65, 2.35 and 2.5 Å, and to H within 2.45, 2.2 and 2.25, and H to O within 1.3.", "film's_making": "The film is modelled by 7 cubic, periodic and stoichiometric cells of 162 atoms, with no surface and no hydrogen of their own. A learned potential cooled each from a melt, at 10 K/ps from 1,900 to 700 K, at no pressure. 5 more of this film's cells were dropped for beginning to crystallise. r²SCAN relaxed the cells to zero pressure, though a cube keeps a shear stress of about 1 GPa, and aged them: it put a vacancy (neutral, and +2) or a proton at each O, or a hydride beside each metal atom, relaxed, undid that and relaxed again, and kept any form that was over 0.04 eV lower with no O–O or metal–metal bond. A wider search can still find lower ones. A sputtered or ALD film isn't made so, and its structure may differ.", "known_errors": "An initial-state shift can have the wrong sign beside a defect: in our first 450 or so defects, r²SCAN's hole added 0.4 to 1.0 eV at a hydroxyl, and took 0.3 to 1.0 eV from a metal with trapped electrons, 0.2 ± 0.1 from a hydride's metal and 0.1 ± 0.2 from an O beside a vacancy. Beside a charged defect that was alone, with no free carriers, the shifts would be roughly 0.2 eV higher for each positive charge and lower for each negative one, which can be 100% of them, and that isn't added. The few drawn atoms leave the zero of the shifts with a hole unsure by about 0.04 eV, or 8% of a shift of 0.5 eV. In five defects' cells, a cutoff of 600 eV or four k-points moved r²SCAN's shifts by at most 0.01 eV, or 2% of their mean size. Between gases, such shifts were within about 5% of those of PySCF with all electrons, though each metal had only two or three gases. No larger cell was tried, and no second code has repeated a film.", "lab_check": "Against hydroxyls' measured O 1s shifts in eight crystalline hydroxides and oxyhydroxides, r²SCAN's were 14% (0.16 eV) off on average, mostly too small, which passes our bar of 25%. LAK's and HSE06's were 12% off. In amorphous InGaZnO₄, ZnGa₂O₄ and ZnAl₂O₄, seven separations of O 1s from a metal's line, less the same in that metal's own oxide, were 92% (0.23 eV) off in r²SCAN, which misses that bar, though the sources themselves scatter by 0.1 to 0.3 eV. The shifts of metal–metal bonds in GaSe and InSe had the right sign and were 33% too small, but are too few for a test. No shift at a vacancy or a hydride was checked.", "series": "XPS shifts: oxygen vacancies in amorphous In–Zn oxide (In:Zn = 1:1)", "cell": {"name": "cell 3, site 123", "atoms_with_no_defect": "In36 Zn36 O90", "side_Å": 12.68, "film's_density_g/cm³": 6.32}, "charge": "0", "metals_about_the_vacant_site_in_the_perfect_film": "InZn3", "atoms_within_4_Å_of_the_defect_or_described_below,_by_their_numbers_in_this_cell,_xyz_in_Å": "the vacant site: 0.00 0.00 0.00; Zn 49: -0.04 -0.99 -0.92; Zn 62: 1.29 1.18 -0.41; Zn 40: 0.92 -0.67 1.53; In 19: -1.25 1.55 1.18; O 118: -0.61 0.20 2.70; O 120: 0.74 2.49 1.04; O 83: -1.72 -1.65 -1.64; O 76: 2.65 -1.33 0.57; Zn 38: -2.88 -0.30 -0.85; O 112: 1.31 -1.86 -2.04; O 132: -2.89 0.20 1.00; O 82: 0.57 -2.53 1.90; O 103: 1.02 2.38 -1.99; O 98: -1.60 2.86 -0.46; O 100: 3.01 0.62 -1.30; In 27: -0.97 2.21 -2.51; O 125: -2.58 0.91 -2.39; O 114: 2.22 -0.07 2.92; O 136: -0.08 0.36 -3.77; In 18: 3.29 -1.55 -1.36; In 28: -2.55 -0.67 2.93", "about_this_form": ["In r²SCAN this form's highest filled level lies 0.3 to 0.7 eV under the conduction edge. "], "atoms": [{"line": "O 1s of atom 112", "is": "the most changed O within 4 Å", "neighbours_(and_how_many_O_each_metal_has)": "Zn at 1.93 Å (4 O), Zn at 1.96 Å (2 O), Zn at 1.97 Å (5 O), In at 2.12 Å (5 O)", "from_the_defect_Å": 3.06, "in_the_perfect_film": "Zn at 1.92 Å (4 O), Zn at 1.95 Å (5 O), Zn at 1.98 Å (4 O), In at 2.09 Å (5 O)", "moved_from_there_Å": 0.12, "initial-state_shift_in_r²SCAN_eV": 0.21, "of_which_the_change_from_the_perfect_film_eV": 0.28, "shift_with_the_hole_eV": {"r²SCAN": 0.22, "LAK": 0.17, "HSE06": 0.18}}, {"line": "Zn 2p of atom 49", "is": "a metal with a share of the trapped electrons", "neighbours": "O at 1.95 and 1.96 Å; nearest metal Zn at 2.59 Å", "from_the_defect_Å": 1.35, "in_the_perfect_film": "O at 1.96, 1.97, 1.98 and 2.06 Å; nearest metal Zn at 2.85 Å", "moved_from_there_Å": 0.81, "s_electrons_gained_in_r²SCAN": 0.12, "initial-state_shift_in_r²SCAN_eV": 1.2, "of_which_the_change_from_the_perfect_film_eV": 1.37, "shift_with_the_hole_eV": {"r²SCAN": 0.35, "LAK": 0.3, "HSE06": 0.33}}, {"line": "Zn 2p of atom 62", "is": "a metal with a share of the trapped electrons", "neighbours": "O at 2.00, 2.01 and 2.04 Å; nearest metal Zn at 2.59 Å", "from_the_defect_Å": 1.8, "in_the_perfect_film": "O at 1.98, 1.98, 2.00 and 2.04 Å; nearest metal Zn at 2.85 Å", "moved_from_there_Å": 0.21, "s_electrons_gained_in_r²SCAN": 0.06, "initial-state_shift_in_r²SCAN_eV": 0.89, "of_which_the_change_from_the_perfect_film_eV": 0.85, "shift_with_the_hole_eV": {"r²SCAN": 0.17, "LAK": 0.12, "HSE06": 0.13}}], "other_atoms_within_4_Å": {"columns": "the atom (and its neighbours), its distance from the defect in Å, its initial-state shift in r²SCAN, and the change in that from the perfect film, in eV", "rows": ["Zn 40 (4 O, was 5 O) 1.91 0.17 0.82", "In 19 (5 O, was 6 O) 2.31 -0.06 0.27", "O 118 (In2Zn2) 2.78 0.16 0.21", "O 120 (In2Zn2) 2.80 0.10 0.20", "O 83 (In2Zn2) 2.89 0.08 0.11", "O 76 (In3Zn) 3.01 -0.52 0.09", "Zn 38 (4 O) 3.02 0.01 0.11", "O 132 (In2Zn, was In2Zn2) 3.07 0.04 -0.06", "O 82 (In2Zn) 3.21 -0.75 0.03", "O 103 (InZn3) 3.27 -0.02 0.12", "O 98 (In3Zn) 3.31 0.18 0.01", "O 100 (InZn3) 3.34 -0.18 -0.02", "In 27 (6 O) 3.48 -0.15 0.05", "O 125 (In2Zn2) 3.63 -0.40 0.03", "O 114 (InZn3) 3.66 -0.68 -0.04", "O 136 (In3Zn) 3.79 -0.50 -0.04", "In 18 (5 O) 3.89 -0.21 0.13", "In 28 (5 O) 3.94 0.07 0.04"]}, "initial-state_shifts_in_r²SCAN_of_the_cell's_89_O": {"mean_change_from_the_perfect_film_of_the_13_within_4_Å_eV": 0.07, "greatest_eV": {"here": 0.72, "at_the_same_sites_in_the_perfect_film": 0.83}, "number_over_+0.8_eV": {"here": 0, "at_the_same_sites_in_the_perfect_film": 1}}, "mean_seconds_for_one_hole_on_16_vCPUs,_with_the_last_two_starting_from_r²SCAN's_orbitals": {"the start in PBEsol": 251, "r²SCAN": 460, "LAK": 571, "HSE06": 2314}, "run_times": ["r²SCAN ground state, with core levels and field gradients, in VASP, 2 runs (161 to 162 atoms): 647 to 766 s each on 16 vCPUs (AMD EPYC).", "single points with a core hole in r²SCAN, then LAK, then HSE06, in VASP, 3 runs (161 atoms): 3,211 to 4,055 s each on 16 vCPUs (AMD EPYC, Intel Xeon).", "LAK ground state, with core levels and field gradients, in VASP (161 atoms): 596 s on 16 vCPUs (Intel Xeon).", "HSE06 ground state, with core levels and field gradients, in VASP (161 atoms): 2,517 s on 16 vCPUs (AMD EPYC)."]}